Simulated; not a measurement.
{"formula": "Cs2KPtO2", "space_group": "Pnnm", "property": "refractive index and optical absorption", "method": {"name": "r²SCAN+rVV10 by independent particles, moved to HSE06's gap, without excitons, local fields, phonons or spin–orbit coupling", "program": "dft", "known_error": "We have no test on magnets, and in our tests on 54 other crystals with direct gaps over 1.2 eV, it missed the refractive index measured below the gap by 3% on average."}, "notes": ["Spin–orbit coupling, which is left out, may change the gap and this spectrum.", "The onsets share the error of HSE06's gap. In our one test on a magnet of a 4d or 5d metal HSE06's gap was about 2 eV wider than the measured one, and in 44 magnetic insulators of 3d metals it missed by 0.7 eV on average.", "Coordinates of k are in the reciprocal axes of the conventional cell.", "The remaining notes are on the crystal's structure and ground state.", "Without a U, the gap in r²SCAN+rVV10 of a compound with moments on an open d shell can be several times too narrow.", "The magnetic orders were compared without spin–orbit coupling, which is strong on Pt, and can change which is lowest.", "r²SCAN+rVV10 can choose the wrong magnetic order, or give one to a crystal that really has none."], "caution": "Some of these results are doubtful; see the notes after them.", "structure": {"cell": {"a": 6.288, "b": 11.185, "c": 4.281}, "sites": [["Cs", "4g", 0.3821, 0.2458, 0], ["K", "2a", 0, 0, 0], ["Pt", "2c", 0, 0.5, 0], ["O", "4g", 0.2618, 0.5923, 0]], "relaxed_in": "r²SCAN+rVV10", "starting_structure": "a calculated one from the Alexandria database"}, "values": {"refractive_index_at_long_wavelengths": 2.13, "electronic_permittivity": 4.52, "refractive_index_at_589_nm": 2.01, "refractive_index_at_589_nm_by_polarisation": {"along a": 2.02, "along b": 2.05, "along c": 1.98}, "birefringence_at_long_wavelengths": 0.156, "birefringence_at_589_nm": 0.074, "abbe_number": null, "onset_of_direct_absorption_at_1_per_μm_eV": 1.46, "onset_above_band_gap_eV": 0.04, "onset_of_direct_absorption_at_10_per_μm_eV": 1.47, "direct_absorption_at_589_nm_per_μm": 0, "efficiency_of_an_ideal_solar_cell_0.5_μm_thick_by_direct_absorption_percent": 13.2}, "ground_state": {"method": "r²SCAN+rVV10", "program": "dft", "energy_above_hull_meV_per_atom": 55, "magnetic_order": "ferromagnetic", "kind_of_order_is_decided_in_this_method": false}, "notes_on_the_results": {"notes": ["Every transition is moved up by 1.17 eV, which makes the least direct gap 1.46 eV, as in HSE06. The band gap in HSE06 is 1.41 eV, and without phonons nothing is absorbed between the two.", "The transition across r²SCAN+rVV10's least direct gap, at the zone-boundary point k = (0.5, 0.5, 0.5), is weak: its Kane energy 2|p|²/m is 0.03 eV, as a mean over polarisations (0.00 along a, 0.09 along b and 0.00 along c). Several states lie at each end, and the Kane energy is summed over those at one end. The first transition at that point whose mean Kane energy is 1 eV or more lies 2.46 eV higher. But absorption is strong just above that gap, so the transition across the least direct gap doesn't describe the edge.", "Up to 8 eV, the mean ε₂, smoothed by 0.1 eV, has peaks of 3.2 at 1.5 eV, 4.5 at 4.1 eV and 4.1 at 4.6 eV.", "The mean index rises by 0.2724 from 656 to 486 nm, for an Abbe number of 3.7, which doesn't count, since the crystal absorbs at or near those wavelengths.", "Sunlight (AM1.5G) offers 32.3 mA/cm² above the band gap of 1.41 eV, of which a film 500 nm thick on a mirror, with no reflection at its front, absorbs 13.1. With only the radiative loss of a perfect absorber with that gap, a film's efficiency would be 13.2%. That is as uncertain as the absorption near the edge.", "The shift exceeds the gap that it corrects, so the strength of the absorption near the edge is uncertain. Where that absorption is strong, the index is uncertain too, even at long wavelengths. In a magnet one shift for all transitions is crude, and those within an ion's own shell, which colour many such crystals, are missing. If p, d or f levels of Pt form a band edge, spin–orbit coupling mixes them, which can brighten a weak or forbidden transition, though not one that parity forbids.", "HSE06 can hold up moments and open a false gap in a compound of a 4d or 5d metal that is really a metal, as many ruthenates and molybdates are.", "The remaining notes are on the crystal's structure and ground state.", "The magnetic order is undecided, since the lowest states are too close to rank with confidence.", "The gap depends on the order: in r²SCAN+rVV10 and on the same k-points, another state, with opposed spins and no net moment, has a gap that is 0.10 eV wider."]}, "run_times": {"this_property": ["HSE06 single point with band energies (12 atoms, 30 k-points, bands at 8 k-points, spin-polarised): 27 s on 16 vCPUs (AMD EPYC).", "r²SCAN+rVV10 single point with independent-particle optics (12 atoms, 120 k-points, 30-point k-mesh for the optics, 124 bands, k·p interpolation between the k-points, spin-polarised): 17 s on 16 vCPUs (AMD EPYC).", "r²SCAN+rVV10 single point with independent-particle optics (12 atoms, 120 k-points, 1 k-point for the optics, 26 empty bands, spin-polarised): 19 s on 16 vCPUs (AMD EPYC).", "Together these used 17 vCPU-minutes."]}}